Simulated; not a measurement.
{"formula": "C20H14ClNO4", "space_group": "P-1", "property": "orbital make-up of the electronic states", "method": {"name": "r²SCAN+rVV10, with Löwdin's projections of the states", "program": "our DFT code", "known_error": "In our tests on 61 crystals, our DFT code and VASP agreed within 0.05 eV on a centre and 1 point on a share nine times in ten, but another choice of orbitals often changes a share by 10 to 60% of itself, and typically moves a centre by 0.1 eV, or by 0.3 for an early metal's d and 0.7 for a metal's p."}, "notes": ["Our DFT code projects the states on free atoms' orbitals, made orthogonal by Löwdin's method, and our own script averages over energy, so counts and shares are approximate.", "A shell's centre is the mean energy of the middle 80% of its filled states, over all its element's atoms, and its marks are the means around their 10% and 90% points. Its count includes its share of the bonds, so a formally empty shell has one too.", "Energies are from the valence-band top, and states are counted down to −12 eV. A shell may have gaps between its marks, so its centre is a mean and needn't be a level. Weight in a distant band can pull a mark far out, and the centre too.", "The shares of the highest filled and the lowest empty state are means over any states that are degenerate with them. Those within 0.3 eV can differ, since a flatter band nearby can outweigh that state.", "The rest of the states lies in shells that aren't named, such as most elements' outer s, or in no orbital, as between the atoms.", "The remaining notes are on the crystal's structure and ground state.", "In a crystal of molecules, the gap in r²SCAN+rVV10 was typically 35 to 45% narrower than by G₀W₀ in our tests."], "caution": "Some of these results are doubtful; see the notes after them.", "values": {"filled_shells": {"C 2p": {"electrons_per_atom": 2.7, "centre_eV": -5.35, "lower_mark_eV": -9.9, "upper_mark_eV": -1.3}, "H 1s": {"electrons_per_atom": 0.7, "centre_eV": -6.08, "lower_mark_eV": -10.2, "upper_mark_eV": -3.4}, "O 2p": {"electrons_per_atom": 4.4, "centre_eV": -4.46, "lower_mark_eV": -8.4, "upper_mark_eV": -1.6}, "N 2p": {"electrons_per_atom": 3.0, "centre_eV": -6.01, "lower_mark_eV": -9.9, "upper_mark_eV": -1.7}, "Cl 3p": {"electrons_per_atom": 5.1, "centre_eV": -3.55, "lower_mark_eV": -6.9, "upper_mark_eV": -1.6}}, "shares_within_0.3_eV_of_the_valence_band_top_percent": {"C 2p": 87, "O 2p": 9, "N 2p": 2, "the rest": 1}, "shares_within_0.3_eV_of_the_conduction_band_bottom_percent": {"C 2p": 60, "O 2p": 25, "N 2p": 10, "H 1s": 1, "the rest": 4}, "shares_of_the_highest_filled_state_percent": {"C 2p": 89, "O 2p": 7, "N 2p": 3, "the rest": 1}, "shares_of_the_lowest_empty_state_percent": {"C 2p": 60, "O 2p": 24, "N 2p": 11, "H 1s": 1, "the rest": 4}}, "structure": {"cell": {"a": 7.792, "b": 8.287, "c": 13.575, "alpha": 84.64, "beta": 84.34, "gamma": 65.01}, "sites": [["C", "2i", 0.0154, 0.4534, 0.2307], ["C", "2i", 0.0269, 0.8356, 0.4144], ["C", "2i", 0.0278, 0.2962, 0.0549], ["C", "2i", 0.0519, 0.2123, 0.9638], ["C", "2i", 0.0668, 0.9633, 0.2415], ["C", "2i", 0.0687, 0.833, 0.0842], ["C", "2i", 0.0837, 0.6984, 0.4879], ["C", "2i", 0.129, 0.8176, 0.3227], ["C", "2i", 0.139, 0.6396, 0.8832], ["C", "2i", 0.1453, 0.5616, 0.7963], ["C", "2i", 0.182, 0.391, 0.1705], ["C", "2i", 0.1866, 0.3142, 0.0832], ["C", "2i", 0.2087, 0.0735, 0.8242], ["C", "2i", 0.2271, 0.1545, 0.9063], ["C", "2i", 0.2421, 0.5419, 0.4679], ["C", "2i", 0.2911, 0.6611, 0.306], ["C", "2i", 0.3481, 0.5215, 0.3777], ["C", "2i", 0.3422, 0.9786, 0.7437], ["C", "2i", 0.3866, 0.1758, 0.9385], ["C", "2i", 0.3973, 0.0478, 0.365], ["H", "2i", 0.0053, 0.7114, 0.5594], ["H", "2i", -0.0098, 0.4839, 0.7017], ["H", "2i", 0.031, 0.91, 0.7296], ["H", "2i", 0.0982, 0.0422, 0.5715], ["H", "2i", 0.1893, 0.9773, 0.2025], ["H", "2i", 0.214, 0.8143, 0.0668], ["H", "2i", 0.2633, 0.653, 0.9039], ["H", "2i", 0.2746, 0.5125, 0.7487], ["H", "2i", 0.3086, 0.4014, 0.1895], ["H", "2i", 0.2973, 0.1767, 0.3352], ["H", "2i", 0.3255, 0.9632, 0.3919], ["H", "2i", 0.3743, 0.6497, 0.2358], ["H", "2i", 0.4728, 0.3991, 0.3645], ["H", "2i", 0.4699, 0.0687, 0.4238], ["O", "2i", 0.3543, 0.2594, 0.0259], ["O", "2i", 0.3379, 0.8518, 0.7068], ["O", "2i", 0.4679, 0.0462, 0.713], ["O", "2i", 0.4547, 0.8705, 0.1012], ["N", "2i", 0.028, 0.0814, 0.8336], ["Cl", "2i", 0.3115, 0.367, 0.5579]], "relaxed_in": "r²SCAN+rVV10", "starting_structure": "a measured one from the Crystallography Open Database"}, "ground_state": {"method": "r²SCAN+rVV10", "program": "our DFT code", "energy_above_hull_meV_per_atom": 255, "magnetic_order": "none"}, "notes_on_the_results": {"notes": ["What a shell has below the lowest energy that is counted, as in the 2s bands of N, O and F, is left out, so its count can be short. That limit may run through a band here, so the marks and centres of H 1s may depend on it.", "The remaining notes are on the crystal's structure and ground state.", "Its volume ends 7% smaller than in the measured structure from which it began. The calculation leaves out thermal and zero-point expansion."]}, "run_times": {"this_property": ["Our DFT code, r²SCAN+rVV10 single point with density of states (80 atoms, 48 k-points, 320-point k-mesh for the density of states): 5.3 min on 16 vCPUs (AMD EPYC)."]}}